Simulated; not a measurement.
{"formula": "BaLuCuTe2Se", "space_group": "Cmcm", "property": "refractive index and optical absorption", "method": {"name": "r²SCAN+rVV10 by independent particles, moved to HSE06's gap, without excitons, local fields, phonons or spin–orbit coupling", "program": "dft", "known_error": "In our tests on 54 crystals with direct gaps over 1.2 eV, it missed the refractive index measured below the gap by 3% on average, while Abbe numbers were about a quarter too high, and absorption near the edge was often only half the measured."}, "notes": ["If p, d or f levels of Te form a band edge, spin–orbit coupling mixes them, which can brighten a weak or forbidden transition, though not one that parity forbids, and can shrink the spread between polarisations.", "The onsets share the error of HSE06's gap. In our tests on 80 compounds of Cu or Ag, HSE06 missed the measured gap by 0.35 eV on average, and was usually too narrow.", "Coordinates of k are in the reciprocal axes of the conventional cell.", "The remaining notes are on the crystal's structure and ground state.", "r²SCAN+rVV10 puts Cu's and Ag's filled d levels too high, so such a compound's gap is typically 0.6 to 1.1 eV too narrow, and can close.", "With spin–orbit coupling a gap in r²SCAN+rVV10 is usually too narrow, so it needn't be nearer the real one than the gap without."], "caution": "Some of these results are doubtful; see the notes after them.", "values": {"refractive_index_at_long_wavelengths": 2.77, "electronic_permittivity": 7.67, "refractive_index_at_589_nm": 3.1, "refractive_index_at_589_nm_by_polarisation": {"along a": 3.1, "along b": 3.15, "along c": 3.03}, "birefringence_at_long_wavelengths": 0.056, "birefringence_at_589_nm": 0.123, "abbe_number": null, "onset_of_direct_absorption_at_1_per_μm_eV": 1.96, "onset_above_band_gap_eV": 0.7, "onset_of_direct_absorption_at_10_per_μm_eV": 3.14, "direct_absorption_at_589_nm_per_μm": 1.1, "efficiency_of_an_ideal_solar_cell_0.5_μm_thick_by_direct_absorption_percent": 14.1}, "structure": {"cell": {"a": 4.284, "b": 14.624, "c": 10.709}, "sites": [["Ba", "4c", 0, 0.2677, 0.25], ["Lu", "4a", 0, 0, 0], ["Cu", "4c", 0, 0.5285, 0.25], ["Te", "8f", 0, 0.3618, 0.5574], ["Se", "4c", 0, 0.9386, 0.25]], "relaxed_in": "r²SCAN+rVV10", "starting_structure": "a calculated one from the Open Quantum Materials Database"}, "ground_state": {"method": "r²SCAN+rVV10", "program": "dft", "energy_above_hull_meV_per_atom": 1, "magnetic_order": "none"}, "notes_on_the_results": {"notes": ["Every transition is moved up by 0.52 eV, which makes the least direct gap 1.75 eV, as in HSE06. The band gap in HSE06 is 1.26 eV, and without phonons nothing is absorbed between the two.", "The transition across r²SCAN+rVV10's least direct gap, at the zone-boundary point k = (0, 1, 0), is weak: its Kane energy 2|p|²/m is 0.09 eV, as a mean over polarisations (0.26 along a, 0.00 along b and 0.00 along c). The first transition at that point whose mean Kane energy is 1 eV or more lies 1.40 eV higher.", "Some polarisation reaches 1 per μm at 1.79 eV, and at 2.58 eV all of them do, a spread of 0.80 eV. By axis, it is first reached at 1.79 eV along a, 2.13 eV along b and 2.58 eV along c.", "Up to 9 eV, the mean ε₂, smoothed by 0.1 eV, has peaks of 12 at 3.9 eV and 9.3 at 6.4 eV.", "Light of 589 nm lies above the direct gap, so the index there is the real part of a complex one, which we haven't tested and which can change fast with the wavelength. The mean index rises by 0.1909 from 656 to 486 nm, for an Abbe number of 11.0, which doesn't count, since the crystal absorbs at or near those wavelengths.", "Sunlight (AM1.5G) offers 37.1 mA/cm² above the band gap of 1.26 eV, of which a film 500 nm thick on a mirror, with no reflection at its front, absorbs 16.3 by direct transitions. With only the radiative loss of a perfect absorber with that gap, a film's efficiency would be 14.1%. With so indirect a gap a real film also absorbs with a phonon's help, as silicon does, and could be far more efficient.", "Spin–orbit coupling, which is left out, narrows the least direct gap by 0.19 eV, and may move the onsets by as much. The absorption at 589 nm could then be much stronger."]}, "run_times": {"this_property": ["HSE06 single point with band energies (12 atoms, 81 k-points, bands at 3 k-points): 1.9 min on 16 vCPUs (Intel Xeon).", "HSE06 single point (12 atoms, 81 k-points): 86 s on 16 vCPUs (Intel Xeon).", "r²SCAN+rVV10 single point with independent-particle optics (12 atoms, 120 k-points, 60-point k-mesh for the optics, 182 bands, k·p interpolation between the k-points): 3.5 min on 4 vCPUs (Intel Xeon).", "r²SCAN+rVV10 single point with independent-particle optics (12 atoms, 120 k-points, 1 k-point for the optics, 39 empty bands): 85 s on 4 vCPUs (Intel Xeon).", "Together these used 74 vCPU-minutes."]}}